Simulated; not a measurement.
{"formula": "AgTaTeO6", "space_group": "P-31c", "property": "orbital make-up of the electronic states", "method": {"name": "r²SCAN, with Löwdin's projections of the states", "program": "our DFT code", "known_error": "In our tests on 61 crystals, our DFT code and VASP agreed within 0.05 eV on a centre and 1 point on a share nine times in ten, but another choice of orbitals often changes a share by 10 to 60% of itself, and typically moves a centre by 0.1 eV, or by 0.3 for an early metal's d and 0.7 for a metal's p."}, "notes": ["Our DFT code projects the states on free atoms' orbitals, made orthogonal by Löwdin's method, and our own script averages over energy, so counts and shares are approximate.", "A shell's centre is the mean energy of the middle 80% of its filled states, over all its element's atoms, and its marks are the means around their 10% and 90% points. Its count includes its share of the bonds, so a formally empty shell has one too.", "What a shell has below the lowest energy that is counted, as in the 2s bands of N, O and F, is left out, so its count can be short.", "Energies are from the valence-band top, and states are counted down to −12 eV, or −17 for Te 5s. A shell may have gaps between its marks, so its centre is a mean and needn't be a level. Weight in a distant band can pull a mark far out, and the centre too.", "The shares of the highest filled and the lowest empty state are means over any states that are degenerate with them. Those within 0.3 eV can differ, since a flatter band nearby can outweigh that state.", "The rest of the states lies in shells that aren't named, such as most elements' outer s, or in no orbital, as between the atoms. Most metals' empty p shells aren't projected on, so their neighbours' counts and shares take in part of that weight.", "These states are calculated without spin–orbit coupling, which would split Ta 5d and Te 5p.", "The remaining notes are on the crystal's structure and ground state.", "r²SCAN puts Cu's and Ag's filled d levels too high, so such a compound's gap is typically 0.8 to 1.5 eV too narrow, and can close."], "structure": {"cell": {"a": 5.292, "c": 10.195}, "sites": [["Ag", "2b", 0, 0, 0], ["Ta", "2c", "1/3", "2/3", 0.25], ["Te", "2d", "2/3", "1/3", 0.25], ["O", "12i", 0.0089, 0.3876, 0.6446]], "relaxed_in": "r²SCAN", "starting_structure": "a calculated one from the Alexandria database"}, "values": {"filled_shells": {"Ag 4d": {"electrons_per_atom": 9.9, "centre_eV": -1.05, "lower_mark_eV": -2.7, "upper_mark_eV": -0.3}, "Ta 5d": {"electrons_per_atom": 2.3, "centre_eV": -5.07, "lower_mark_eV": -7.1, "upper_mark_eV": -2.8}, "Te 5s": {"electrons_per_atom": 0.7, "centre_eV": -10.64, "lower_mark_eV": -10.9, "upper_mark_eV": -8.7}, "Te 5p": {"electrons_per_atom": 1.2, "centre_eV": -6.83, "lower_mark_eV": -7.2, "upper_mark_eV": -4.8}, "O 2p": {"electrons_per_atom": 4.9, "centre_eV": -3.89, "lower_mark_eV": -6.8, "upper_mark_eV": -2.1}}, "shares_within_0.3_eV_of_the_valence_band_top_percent": {"Ag 4d": 70, "O 2p": 26, "Ta 5d": 1, "the rest": 3}, "shares_within_0.3_eV_of_the_conduction_band_bottom_percent": {"Ta 5d": 34, "O 2p": 25, "Te 5s": 23, "the rest": 18}, "shares_of_the_highest_filled_state_percent": {"Ag 4d": 65, "O 2p": 32, "the rest": 2}, "shares_of_the_lowest_empty_state_percent": {"Ta 5d": 26, "Te 5s": 23, "O 2p": 22, "the rest": 29}}, "ground_state": {"method": "r²SCAN", "program": "our DFT code", "energy_above_hull_meV_per_atom": 36, "magnetic_order": "none"}, "run_times": {"this_property": ["Our DFT code, r²SCAN single point with density of states (18 atoms, 108 k-points, 864-point k-mesh for the density of states): 16 s on 16 vCPUs (AMD EPYC)."]}}